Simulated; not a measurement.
{"formula": "Mo2AlC", "space_group": "P6_3/mmc", "property": "Bader charges", "method": {"name": "r²SCAN, with Bader's analysis of the density", "program": "our DFT code", "known_error": "In our tests on over 100 crystals, our DFT code's and VASP's mean charges of an element differed by 0.01 e in the median, and by about 0.3 e at most, in perchlorates, where our DFT code's match a calculation with all the electrons."}, "notes": ["A Bader charge is not an oxidation state: in a salt it's usually smaller, and in an alloy it also counts how the atoms share the space.", "Our own script averages the atoms' charges, and gives any maximum of the density on a bond between two like atoms of a non-metal or metalloid to those atoms.", "Electrons between the atoms, as in an electride, count as an atom's unless the density has a maximum there."], "structure": {"cell": {"a": 3.011, "c": 13.454}, "sites": [["Mo", "4f", "1/3", "2/3", 0.5893], ["Al", "2c", "1/3", "2/3", 0.25], ["C", "2a", 0, 0, 0]], "relaxed_in": "r²SCAN", "starting_structure": "a calculated one, made by putting other elements into a structure from the Materials Project or the Crystallography Open Database and relaxing it with the learned potential PET-OMat"}, "values": {"mean_charges_e": {"Mo": 0.38, "Al": 0.68, "C": -1.43}, "mean_basin_volumes_Å3": {"Mo": 15.8, "Al": 12.3, "C": 9.0}}, "ground_state": {"method": "r²SCAN", "program": "our DFT code", "energy_above_hull_meV_per_atom": 65, "magnetic_order": "none"}, "run_times": {"this_property": ["Our DFT code, r²SCAN single point with Bader charges (8 atoms, 1,024 k-points): 25 s on 4 vCPUs (AMD EPYC)."]}}